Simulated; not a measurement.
{"material": "C2/m Sr₂Ru₃O₁₀(10-1) on Fm-3m Co(100)", "family": "joints between two conductors", "design": {"substrate": "Co Fm-3m", "film": "Sr2Ru3O10", "fit": 1}, "method": "One abrupt interface between two stoichiometric slabs in vacuum, at 0 K, with the film strained to the substrate. Indices are on the axes of each space group's standard setting. Each crystal was relaxed beforehand in r²SCAN+rVV10 in VASP. The learned potential PET-MAD ranked its faces and endings, and with D3 chose the arrangement, and but for magnetic metals and some other magnets set the film's thinning and inner displacements and each slab's far face, which DFT holds as they are. r²SCAN+rVV10 in our DFT code (PAW, 480 eV, dipole correction) relaxed up to 6 Å on each side of the interface, and the same atoms of each slab alone, for up to three pairs of endings. The values are those of the pair with the highest work of separation less the cost of its two cuts, which is the potential's less what the bare slabs gain in DFT.", "check_against_measurements": {"summary": "The works were compared with published values for 30 pairs. The 6 pairs of solid elements, whose values rest on estimated surface energies, were 0.27 J/m² off (root mean square), but the 24 of a metal on a carbide, nitride or boride, mostly measured as liquid drops and then raised by 28% (the median by which the solid metals' calculated surface energies exceed their liquids' measured surface tensions), were 1.3 J/m² too high on average, and their differences hardly beat predicting none (1.15 against 1.26 J/m²). The work functions of 41 faces, nearly all of elements, were 0.31 eV off, and 0.11 eV too low on average. Works between other compounds, and the distance, are unchecked. About a fifth of the library was added after this comparison: most of its magnets, ordered alloys and semimetals, every crystal of over 24 atoms, and those with Pr, Nd or a noble gas.", "properties": {"work of separation": {"bar": "missed, with an error in a change of 1.18 J/m², against a bar of 0.45 and 1.44 for predicting no change", "least_change_taken_as_resolved": "1.45 J/m²"}, "contact potential": {"bar": "missed, with an error in a change of 0.41 eV, against a bar of 0.30 and 0.82 for predicting no change", "least_change_taken_as_resolved": "0.45 eV"}}}, "warnings": ["Nothing tests how far the two crystals would react in time, or whether this interface could be grown. Other faces, endings or oxygen contents can give very different values."], "caution": "Some of these results are doubtful; see the notes after them.", "substrate": {"formula": "Co", "space_group": "Fm-3m", "lattice_lengths_A": [3.502, 3.502, 3.502], "face": "(100)", "cells_in_the_ending": 1, "outer_planes_before_relaxing": "Co, Co at 1.8 Å", "bare_work_function_eV": 4.46}, "film": {"formula": "Sr2Ru3O10", "space_group": "C2/m", "lattice_lengths_A": [11.014, 5.528, 6.541], "face": "(10-1)", "cells_in_the_ending": 1, "outer_planes_before_relaxing": "O₂, O₃ at 0.7 Å, Sr₂Ru₃ at 1.3 Å, O₃ at 1.8 Å", "on_the_relaxed_bare_face": "each element's outermost atom lies at a depth of 0.0 Å for O, 1.0 Å for Ru and 1.3 Å for Sr", "note": "The lattice lengths are the unstrained crystal's, and the bare levels the strained film's.", "bare_work_function_eV": 5.34}, "fit": "1 cell of Sr₂Ru₃O₁₀(10-1) on 10 of Co(100), with [010] along [01-3], in 61.3 Å² and 130 atoms; the film is strained by +0.2% and −2.6% in the plane and +0.4% along its normal", "values": {"work_of_separation_J_per_m2": 3.33, "shortest_distance_across_A": 1.87, "contact_potential_eV": 0.88}, "standard_errors": {"work_of_separation_J_per_m2": 0.04, "contact_potential_eV": 0.3, "shortest_distance_across_A": 0.01}, "definitions": {"work_of_separation_J_per_m2": "The energy to part the interface into two relaxed slabs, with the film still strained.", "shortest_distance_across_A": "The shortest distance between an atom of the substrate and one of the film.", "contact_potential_eV": "The film's work function less the substrate's, on the bare faces that join.", "standard_errors": "Rough allowances for tied endings, a field in a slab, charge in r²SCAN's bands or a semimetal's gap on the k-mesh. They aren't statistical, and leave out the method's own error."}, "search": ["the learned potential PET-MAD, with D3's dispersion, relaxed 32 placings of 2 pairs of endings, and has a work of separation of 3.20 J/m² for this one", "Sr₂Ru₃O₁₀ ends, before relaxing and in one cell of its face, in O₂, O₃ at 0.7 Å, Sr₂Ru₃ at 1.3 Å, O₃ at 1.8 Å", "the potential has no spin, and was given Ni in place of Co", "in the search, ferromagnetic Co kept its bulk's structure throughout"], "other_endings": ["in the same DFT with Sr₂Ru₃O₁₀ ending in O, O at 0.5 Å, O₃ at 1.3 Å, Sr₂Ru₃ at 1.8 Å (the cut goes through a plane of O₂, and leaves it partly filled, with O), which ranks 0.03 J/m² behind: contact potential +1.48 eV and work of separation 3.25 J/m², with a bare work function of 5.94 eV for Sr₂Ru₃O₁₀ and O–Co nearest across (its joined cell's furthest atom, of O, moved 2.04 Å; less sure, for a rearranged joined cell, the start of a reaction or of mixing and a slab that may have changed form)", "another pair of endings ties with the first, in this ranking or in the potential's alone, so its values could have come first"], "bonding": "shortest distance across 1.87 Å (O–Co, the film's atom first); contacts within 1.17 times their covalent radii and 0.7 Å of both atoms' shortest: O–Co 17.9 per nm² at 1.87–2.16 Å, Ru–Co 4.9 per nm² at 2.47–2.66 Å", "structure": {"cell_A": [[2.476, 4.953, 0.0], [-9.906, 4.953, 0.0], [0.0, 0.0, 38.4]], "symbols": "Co Co Co Co Co Co Co Co Co Co Co Co Co Co Co Co Co Co Co Co Co Co Co Co Co Co Co Co Co Co Co Co Co Co Co Co Co Co Co Co Co Co Co Co Co Co Co Co Co Co Co Co Co Co Co Co Co Co Co Co Co Co Co Co Co Co Co Co Co Co O O O O O Sr Ru Ru Ru Sr O O O O O O O O O O Sr Ru Ru Ru Sr O O O O O O O O O O Sr Ru Ru Ru Sr O O O O O O O O O O Sr Ru Ru Ru Sr O O O O O", "substrate_atoms": 70, "positions_from_the_learned_potential_A": [[-7.43, 4.95, 7.45], [-6.19, 6.19, 9.2], [-7.43, 4.95, 10.95], [-6.19, 6.19, 12.7], [-7.43, 4.95, 14.45], [-6.19, 6.19, 16.2], [-7.43, 4.95, 17.95], [-7.43, 7.43, 7.45], [-6.19, 8.67, 9.2], [-7.43, 7.43, 10.95], [-6.19, 8.67, 12.7], [-7.43, 7.43, 14.45], [-6.19, 8.67, 16.2], [-7.43, 7.43, 17.95], [-4.95, 2.48, 7.45], [-3.71, 3.71, 9.2], [-4.95, 2.48, 10.95], [-3.71, 3.71, 12.7], [-4.95, 2.48, 14.45], [-3.71, 3.71, 16.2], [-4.95, 2.48, 17.95], [-4.95, 4.95, 7.45], [-3.71, 6.19, 9.2], [-4.95, 4.95, 10.95], [-3.71, 6.19, 12.7], [-4.95, 4.95, 14.45], [-3.71, 6.19, 16.2], [-4.95, 4.95, 17.95], [-4.95, 7.43, 7.45], [-6.19, 3.71, 9.2], [-4.95, 7.43, 10.95], [-6.19, 3.71, 12.7], [-4.95, 7.43, 14.45], [-6.19, 3.71, 16.2], [-4.95, 7.43, 17.95], [-2.48, 2.48, 7.45], [-1.24, 3.71, 9.2], [-2.48, 2.48, 10.95], [-1.24, 3.71, 12.7], [-2.48, 2.48, 14.45], [-1.24, 3.71, 16.2], [-2.48, 2.48, 17.95], [-2.48, 4.95, 7.45], [-1.24, 6.19, 9.2], [-2.48, 4.95, 10.95], [-1.24, 6.19, 12.7], [-2.48, 4.95, 14.45], [-1.24, 6.19, 16.2], [-2.48, 4.95, 17.95], [0.0, 0.0, 7.45], [-8.67, 6.19, 9.2], [0.0, 0.0, 10.95], [-8.67, 6.19, 12.7], [0.0, 0.0, 14.45], [-8.67, 6.19, 16.2], [0.0, 0.0, 17.95], [0.0, 2.48, 7.45], [1.24, 3.71, 9.2], [0.0, 2.48, 10.95], [1.24, 3.71, 12.7], [0.0, 2.48, 14.45], [1.24, 3.71, 16.2], [0.0, 2.48, 17.95], [0.0, 4.95, 7.45], [-1.24, 1.24, 9.2], [0.0, 4.95, 10.95], [-1.24, 1.24, 12.7], [0.0, 4.95, 14.45], [-1.24, 1.24, 16.2], [0.0, 4.95, 17.95], [-7.8, 7.89, 30.95], [-8.99, 5.48, 30.95], [1.02, 5.1, 29.89], [-4.94, 4.97, 30.43], [-3.54, 7.37, 30.34], [-0.31, 2.64, 29.74], [-7.31, 9.24, 29.91], [-3.23, 5.57, 29.77], [-4.4, 3.23, 29.78], [-7.02, 6.0, 29.48], [-1.49, 6.33, 29.72], [-2.55, 3.77, 29.87], [-5.8, 8.49, 29.22], [-9.39, 5.63, 28.37], [-8.14, 8.13, 28.38], [-4.82, 3.33, 27.96], [-3.6, 5.88, 27.96], [-6.1, 5.5, 27.26], [0.41, 5.39, 27.27], [-0.6, 2.8, 27.21], [-5.07, 8.14, 26.77], [-4.54, 4.76, 26.64], [-0.29, 0.96, 26.68], [1.06, 3.65, 26.68], [-1.67, 6.41, 26.39], [-8.59, 6.79, 26.1], [-7.12, 9.16, 25.99], [-2.94, 4.0, 26.16], [-4.26, 6.16, 25.37], [-5.46, 3.67, 25.37], [0.33, 3.89, 24.87], [-0.97, 1.43, 24.88], [-0.86, 6.02, 24.02], [-6.56, 5.83, 23.92], [-5.15, 8.16, 23.85], [-2.01, 3.48, 23.92], [0.65, 5.21, 23.42], [-4.73, 6.27, 23.5], [-5.91, 4.05, 23.54], [-8.76, 6.87, 23.65], [-3.07, 7.14, 23.08], [-4.05, 4.47, 22.99], [-7.58, 9.52, 23.31], [-1.51, 1.58, 22.06], [-0.07, 3.96, 22.17], [-6.43, 4.33, 21.69], [-5.11, 6.65, 21.58], [-7.93, 6.5, 21.31], [-1.1, 5.75, 20.4], [-2.24, 3.24, 19.82], [-6.34, 8.88, 21.42], [-6.44, 5.9, 20.56], [-1.73, 1.29, 20.06], [-0.32, 4.01, 20.11], [-4.67, 2.85, 20.9], [0.04, 2.14, 19.75], [1.67, 4.54, 19.87], [-3.59, 6.25, 18.83], [-6.23, 7.46, 19.3], [-6.19, 4.57, 19.24]], "relaxed_positions_A": [[-7.43, 4.95, 7.45], [-6.19, 6.19, 9.2], [-7.43, 4.95, 10.95], [-6.19, 6.19, 12.7], [-7.44, 4.97, 14.45], [-6.17, 6.2, 16.22], [-7.47, 4.92, 17.84], [-7.43, 7.43, 7.45], [-6.19, 8.67, 9.2], [-7.43, 7.43, 10.95], [-6.19, 8.67, 12.7], [-7.44, 7.43, 14.46], [-6.23, 8.67, 16.21], [-7.41, 7.42, 17.92], [-4.95, 2.48, 7.45], [-3.71, 3.71, 9.2], [-4.95, 2.48, 10.95], [-3.71, 3.71, 12.7], [-4.94, 2.48, 14.43], [-3.67, 3.74, 16.18], [-4.98, 2.46, 17.75], [-4.95, 4.95, 7.45], [-3.71, 6.19, 9.2], [-4.95, 4.95, 10.95], [-3.71, 6.19, 12.7], [-4.96, 4.95, 14.42], [-3.73, 6.18, 16.1], [-4.85, 4.9, 17.89], [-4.95, 7.43, 7.45], [-6.19, 3.71, 9.2], [-4.95, 7.43, 10.95], [-6.19, 3.71, 12.7], [-4.97, 7.44, 14.43], [-6.2, 3.7, 16.15], [-4.93, 7.43, 17.94], [-2.48, 2.48, 7.45], [-1.24, 3.71, 9.2], [-2.48, 2.48, 10.95], [-1.24, 3.71, 12.7], [-2.46, 2.47, 14.44], [-1.24, 3.7, 16.21], [-2.52, 2.59, 18.07], [-2.48, 4.95, 7.45], [-1.24, 6.19, 9.2], [-2.48, 4.95, 10.95], [-1.24, 6.19, 12.7], [-2.45, 4.95, 14.43], [-1.22, 6.21, 16.2], [-2.45, 4.98, 17.95], [0.0, 0.0, 7.45], [-8.67, 6.19, 9.2], [0.0, 0.0, 10.95], [-8.67, 6.19, 12.7], [-0.01, 0.01, 14.46], [-8.69, 6.19, 16.25], [-0.11, -0.05, 18.06], [0.0, 2.48, 7.45], [1.24, 3.71, 9.2], [0.0, 2.48, 10.95], [1.24, 3.71, 12.7], [0.0, 2.48, 14.46], [1.23, 3.72, 16.21], [0.02, 2.49, 17.98], [0.0, 4.95, 7.45], [-1.24, 1.24, 9.2], [0.0, 4.95, 10.95], [-1.24, 1.24, 12.7], [0.0, 4.95, 14.45], [-1.22, 1.26, 16.23], [-0.02, 5.01, 17.86], [-7.81, 7.88, 30.98], [-9.0, 5.48, 30.98], [1.0, 5.09, 29.92], [-4.96, 4.96, 30.46], [-3.56, 7.36, 30.36], [-0.33, 2.63, 29.76], [-7.33, 9.24, 29.94], [-3.25, 5.56, 29.8], [-4.42, 3.22, 29.8], [-7.04, 5.99, 29.5], [-1.51, 6.32, 29.74], [-2.57, 3.76, 29.9], [-5.82, 8.48, 29.24], [-9.4, 5.62, 28.4], [-8.16, 8.13, 28.41], [-4.83, 3.32, 27.99], [-3.62, 5.88, 27.99], [-6.12, 5.5, 27.29], [0.4, 5.38, 27.3], [-0.62, 2.79, 27.23], [-5.09, 8.13, 26.8], [-4.56, 4.75, 26.67], [-0.31, 0.96, 26.71], [1.04, 3.64, 26.71], [-1.69, 6.4, 26.42], [-8.61, 6.78, 26.12], [-7.14, 9.15, 26.02], [-2.96, 4.0, 26.19], [-4.28, 6.15, 25.4], [-5.47, 3.66, 25.4], [0.31, 3.89, 24.9], [-0.98, 1.42, 24.91], [-0.87, 5.98, 24.05], [-6.58, 5.82, 23.95], [-5.17, 8.14, 23.88], [-2.0, 3.47, 23.97], [0.64, 5.21, 23.39], [-4.73, 6.24, 23.55], [-5.92, 4.04, 23.59], [-8.78, 6.87, 23.69], [-3.05, 7.12, 23.14], [-4.06, 4.45, 23.06], [-7.58, 9.5, 23.34], [-1.5, 1.6, 22.08], [-0.05, 3.95, 22.16], [-6.41, 4.27, 21.71], [-5.05, 6.63, 21.59], [-7.93, 6.42, 21.33], [-1.11, 5.74, 20.46], [-2.27, 3.26, 19.95], [-6.33, 8.85, 21.49], [-6.41, 5.88, 20.63], [-1.72, 1.29, 20.09], [-0.33, 4.03, 20.1], [-4.71, 2.77, 20.94], [0.06, 2.14, 19.82], [1.69, 4.5, 19.95], [-3.56, 6.3, 18.9], [-6.22, 7.41, 19.37], [-6.19, 4.6, 19.24]], "largest_force_eV_per_A": 0.246}, "notes_on_the_results": {"warnings": ["The joined cell has rearranged, moving an atom of O in Sr₂Ru₃O₁₀ by 2.2 Å, and another search could end elsewhere.", "The crystals have begun to react or mix, and the values include that. These atoms have lost at least half of their shortest bonds to their own crystal, and are bonded to the other: 1 O of Sr₂Ru₃O₁₀ (from Ru to Co).", "In the joined cell, through much of the slab of Sr₂Ru₃O₁₀, some distances between neighbours have changed by about 0.4 Å beyond any strain, so it may no longer have the structure that is named."]}, "run_times": ["structure search with the learned potential PET-MAD and D3 (130 atoms): 391 s on 16 vCPUs (AMD EPYC).", "r²SCAN+rVV10 relaxation of a slab in our DFT code, 6 runs (60 to 130 atoms): 120 to 3,623 s each on 16 vCPUs (AMD EPYC).", "r²SCAN+rVV10 single point of a slab in our DFT code, 2 runs (130 atoms): 775 to 1,085 s each on 60 vCPUs (AMD EPYC).", "r²SCAN+rVV10 single point of a slab in our DFT code, 3 runs (60 to 70 atoms): 60 to 301 s each on 16 vCPUs (AMD EPYC, Intel Xeon)."]}